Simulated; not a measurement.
{"molecule": "SnMeI3", "what": "The cross section and rate for the ionisation of triiodo(methyl)tin by electrons, with its polarisability, in the gas", "formula": "CH3I3Sn", "ligands": {"Me": "methyl"}, "about": "Each species is calculated as one molecule in vacuum, in its lowest form found. Molecules are chosen to fill series, and some have never been made.", "series": ["The ions of MMeI3, in the gas", "The ions of SnI3X, in the gas", "The ions of SnMeX3, in the gas", "The ions of SnMe₄₋ₙIₙ, in the gas", "The ions of SnMeIₙ, in the gas"], "method": {"structure": "The lowest form found of the neutral, a singlet, from starts that the learned potential OrbMol-v2 proposed. It was relaxed in ωB97X-D3(BJ), in PySCF.", "cross_section": "The binary-encounter-Bethe (BEB) model of Kim and Rudd (Phys. Rev. A 50, 3954), a formula with no fitted constant, on the binding and kinetic energies of Hartree–Fock orbitals from PySCF 2.15.1. Those are in def2-TZVP. The level with the largest share (55%) of the orbital that ωB97X-D3(BJ)'s ion lacks is moved to ωB97M-V's vertical ionisation energy, as is any that lies above that, and the others keep Hartree–Fock's energies, which are often too deep. The rates depend strongly on those levels, so they're rougher than the peak. It's the total over all the ions that a collision gives, but leaves out excitation followed by autoionisation. Orbitals of like energies are listed together. Atoms beyond Ne have that basis uncontracted, and SBKJC core potentials, after Huo and Kim (Chem. Phys. Lett. 319, 576). Ionisation from those cores is left out.", "on_G₀W₀'s_levels": "The same sum, on ωB97X-D3(BJ)'s orbitals in that basis, with their binding energies from PySCF's G₀W₀ (density-fitted, by analytic continuation), and with no level moved. Each estimates a band of the photoelectron spectrum, without spin–orbit coupling, though beyond about 20 eV a real band often breaks up into satellites. Levels that DFT puts deeper than 40 eV only keep DFT's energies, and are marked so. A level's make-up is Löwdin's, in the free atoms' orbitals.", "dipole_and_polarisability": "ωB97M-V without its VV10 term, in PySCF, with all electrons in x2c-TZVPPall and diffuse functions. The polarisability is the electronic part alone, from the dipole in small static fields."}, "checks_against_measurements": ["On 13 measured peak cross sections of main-group molecules (etchants, CO2 and halides of Si, Ga, Ge and Sn), BEB on Hartree–Fock's levels is off by a mean of 1.54 Å² (20.6%), and it misses the limits that were set beforehand (20% in values, 50% in their differences, and 85% of those with the right sign). Its mean signed error is -9.8%, and its largest is 3.71 Å². Its differences between related molecules are 38% off, and 10 of the 11 that are clearly not zero have the right sign. On those 13, BEB on G₀W₀'s levels is off by 22.7%, and misses the limits too. On 7 more (alcohols, oxides of nitrogen and C2H2), which are too few to judge, the two are off by 12.5% and 20.6%, or 16.1% and 19.5% with a rough value for SiMe4.", "The rates, and the cross sections away from the peak, aren't checked.", "On 240 measured photoelectron bands up to 20 eV, of 50 small closed-shell molecules with no metal (matched in order), G₀W₀ is off by a mean of 0.24 eV (1.6%) and at most 1.0 eV, which passes the limit of 3% that was set beforehand. On 58 measured first bands of closed shells, many with heavy atoms, G₀W₀ is off by a mean of 0.15 eV (1.3%) and at most 0.5 eV, which passes the limit of 3% that was set beforehand. Radicals' aren't checked.", "On 16 measured polarisabilities (of hydrides, halides, three metallocenes and OsO4), ωB97M-V is off by a mean of 0.31 Å³ (3.6%), which passes the limit of 6% that was set beforehand, as do its trends. It had no case like this one, so this counts as unchecked."], "vertical_ionisation_energy_eV": {"ωB97M-V": 9.47, "PBE0-D3(BJ)": 9.02, "r²SCAN-D4": 8.82, "B2GP-PLYP-D3(BJ)": 9.37, "CCSD(T)": 9.38}, "Hartree–Fock_orbitals_[binding_eV,kinetic_eV,electrons]": [[10.1, 13.8, 2, "moved to the ionisation energy"], [10.3, 13.6, 4], [10.4, 16.2, 2], [10.7, 12.7, 4], [12.2, 12.6, 4], [12.5, 16.7, 2], [16.2, 25.4, 4], [16.9, 12.9, 2], [24.3, 10.2, 4], [25.0, 12.2, 2], [26.5, 28.7, 2], [306.2, 435.9, 2]], "BEB_cross_section_Å²": {"10 eV": 0.12, "12 eV": 1.98, "15 eV": 6.04, "20 eV": 11.6, "30 eV": 17.9, "50 eV": 21.6, "70 eV": 21.3, "100 eV": 19.5, "200 eV": 14.2, "500 eV": 7.8, "1000 eV": 4.6}, "its_peak": {"eV": 56, "Å²": 21.7}, "BEB_rate_coefficient_for_Maxwellian_electrons_m³_per_s": {"kT = 2 eV": {"value": 9.8e-16, "with_the_methods'_highest_and_lowest_ionisation_energies": [9.8e-16, 1.1e-15]}, "kT = 3 eV": {"value": 7.4e-15, "with_the_methods'_highest_and_lowest_ionisation_energies": [7.4e-15, 8e-15]}, "kT = 5 eV": {"value": 4.3e-14, "with_the_methods'_highest_and_lowest_ionisation_energies": [4.3e-14, 4.5e-14]}, "kT = 10 eV": {"value": 1.9e-13, "with_the_methods'_highest_and_lowest_ionisation_energies": [1.9e-13, 1.9e-13]}}, "on_G₀W₀'s_levels": {"G₀W₀_levels_[binding_eV,kinetic_eV,electrons,make-up]": [[9.8, 13.9, 6, "99% I 5p"], [10.0, 16.9, 2, "80% I 5p"], [10.2, 12.8, 4, "99% I 5p"], [11.7, 13.0, 4, "74% I 5p"], [11.9, 17.1, 2, "38% I 5p, 33% C 2p"], [15.0, 25.5, 4, "58% C 2p, 35% H 1s"], [15.8, 13.0, 2, "34% Sn 5s, 30% I 5p"], [21.1, 10.4, 4, "88% I 5s"], [22.1, 22.3, 2, "43% I 5s, 26% C 2s"], [22.8, 19.2, 2, "35% I 5s, 26% C 2s"], [280.3, 435.5, 2, "99% C 1s", "DFT's"]], "BEB_cross_section_Å²": {"10 eV": 0.143, "12 eV": 2.61, "15 eV": 7.08, "20 eV": 13.1, "30 eV": 20.0, "50 eV": 23.7, "70 eV": 23.2, "100 eV": 21.2, "200 eV": 15.3, "500 eV": 8.35, "1000 eV": 4.91}, "its_peak": {"eV": 54, "Å²": 23.7}, "BEB_rate_coefficient_for_Maxwellian_electrons_m³_per_s": {"kT = 2 eV": 1.2e-15, "kT = 3 eV": 8.8e-15, "kT = 5 eV": 4.9e-14, "kT = 10 eV": 2.1e-13}, "agreement": "Its first level, at 9.69 eV, is within 1% of ωB97M-V's vertical ionisation energy without its spin–orbit shift. Its peak is 10% above that on Hartree–Fock's levels, and its rate at kT = 3 eV is 20% above theirs."}, "in_ωB97M-V": {"dipole_moment_D": 2.13, "mean_polarisability_Å³": 23.9}, "atoms_in_ωB97X-D3(BJ)_Å": "Sn 0.000 0.000 0.000; C -1.324 -1.266 -1.056; H -1.058 -2.302 -0.849; H -1.229 -1.061 -2.122; H -2.342 -1.066 -0.725; I -0.157 -0.439 2.586; I -0.581 2.524 -0.439; I 2.483 -0.417 -0.750", "run_times": ["ωB97X-D3(BJ) relaxations of a neutral species, with its vibrations, and its single points in four functionals and with spin–orbit coupling, and its ions at that structure, its Hartree–Fock orbitals and its dipole in small fields, in PySCF (8 atoms): 1,344 s on 8 vCPUs (AMD EPYC).", "ωB97X-D3(BJ) single points of a neutral and its cation, with the neutral's Hartree–Fock orbitals and G0W0 levels, in PySCF (8 atoms): 75 s on 8 vCPUs (AMD EPYC)."]}